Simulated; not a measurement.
{"formula": "Ag4ZnSn", "space_group": "P4/mmm", "property": "optical response and colour of a metal", "method": {"name": "r²SCAN", "program": "dft", "known_error": "In our tests on 21 metals, its reflectance near 633 nm missed the measured one by 4 percentage points in the median, but by 19 to 28 in copper, TiN and AuAl₂, and in an earlier test by 38 in VN."}, "notes": ["The spectrum is that of independent particles, without local fields or spin–orbit coupling. The free electrons' damping isn't calculated, but taken as 0.1 eV. The transitions between bands are smeared by 0.1 eV, and their lifetimes, which would smooth peaks and dips, are left out.", "A reflectance is a flat surface's at normal incidence, and the colour is that of its mirror reflection in daylight. They and ε are means over polarisations. The film is free-standing and has that mean ε, and the sunlight is AM1.5G. The sphere is far smaller than the wavelength, and a value for a range is a mean over photon energy.", "r²SCAN puts the filled d bands of Ag too high, so any transitions from them begin too low, in a true metal by some tenths of an eV.", "The lowest plasmon is taken as the first energy at which ε₁ rises through zero with an ε₂ under 2, or under 5 if that zero is sharp. The strongest peak of energy loss can lie far higher. Over 8 eV ε₁ often grazes zero, so the plasmon can be many eV wide, and another zero could have counted. Its energy hasn't been tested against measurement.", "The remaining notes are on the crystal's structure and ground state.", "r²SCAN puts grey tin, the reference for Sn, about 0.1 eV per atom too far below white tin, the metal (against the real difference in Mehl et al., arXiv:2010.07168). So a metal's formation energy can be about 0.1 eV too high for each Sn atom, as our fit to measured intermetallics also finds, with a wide scatter. That changes its energy above the hull only where elemental Sn is a competing phase."], "caution": "The crystal's structure or ground state is in some doubt; see the notes after the results.", "structure": {"cell": {"a": 3.07, "c": 11.522}, "sites": [["Ag", "2g", 0, 0, 0.3054], ["Ag", "2h", 0.5, 0.5, 0.1395], ["Zn", "1a", 0, 0, 0], ["Sn", "1d", 0.5, 0.5, 0.5]], "relaxed_in": "r²SCAN", "starting_structure": "a calculated one from the Alexandria database"}, "values": {"unscreened_plasma_energy_of_free_electrons_eV": 7.51, "least_unscreened_plasma_energy_over_polarisations_eV": 6.66, "polarisation_of_plasmon_and_onset": "across c", "lowest_plasmon_eV": 8.67, "interband_onset_eV": null, "reflectance_percent": {"450 nm": 81, "550 nm": 80, "633 nm": 81, "650 nm": 80}, "permittivity_at_633_nm": {"ε1": -25, "ε2": 18}, "interband_ε2": {"0.5 eV": 76, "0.75 eV": 34, "1 eV": 31, "1.25 eV": 31, "1.5 eV": 28, "2 eV": 16, "3 eV": 4.4, "5 eV": 4.5}, "plasmonic_quality_−ε1/ε2_at_633_nm": 1.4, "colour_CIELAB": {"L*": 92, "a*": 1, "b*": 0, "C*": 1}, "sunlight_absorbed_by_an_opaque_piece_percent": 19, "daylight_through_a_10_nm_film_percent": 22, "width_of_hyperbolic_range_eV": 0.0, "absorption_of_a_small_sphere_in_water_um2_per_um3": {"400 to 700 nm": 11, "700 to 1350 nm": 2.4}, "mean_interband_ε2_from_800_to_2500_nm": 36}, "ground_state": {"method": "r²SCAN", "program": "dft", "energy_above_hull_meV_per_atom": 59, "magnetic_order": "none"}, "notes_on_the_results": {"notes": ["The free electrons' plasma energy is 7.51 eV (7.9 across c and 6.7 along c). The plasmon is given for light polarised across c, where the crystal conducts best. With the transitions between bands, the lowest plasmon lies at 8.67 eV, where that polarisation's ε₁ rises through zero and ε₂, with the free electrons' part, is 1.9.", "Up to 8 eV, the mean ε₂ of the transitions between bands has a local peak of 5.5 at 4.5 eV. For light polarised across c, the ε₂ of the transitions between bands is already over 1 at 0.3 eV, the lowest energy that is looked at, so no onset is given. A clear window, in which it stays under 1 just above the plasmon, is looked for only where the plasmon lies under 5 eV.", "At 633 nm, depending on the polarisation, it reflects 83% across c and 77% along c, a contrast of 5 points by the unrounded values.", "Between 0.5 and 5 eV, a small sphere of it in water absorbs with its most prominent peak at 3.67 eV, where its cross-section for each volume is 128 μm² per μm³ and ε is −3.4 + 2.3i for the polarisation that absorbs most. The sphere's plasmon needs ε₁ near −3.5 and a small ε₂.", "From 4.08 eV to 4.49 eV, ε₁ is negative for one polarisation and positive for another. But to count as hyperbolic it has to be larger in size than ε₂ in both, and no such range is 0.05 eV wide. Within that stretch it comes nearest at 4.28 eV, where ε is −3.9 + 4.3i across c and 2.3 + 5.3i along c.", "The remaining notes are on the crystal's structure and ground state.", "The crystal's relaxation moved far from the starting structure."]}, "run_times": {"this_property": ["r²SCAN single point with independent-particle optics (6 atoms, 588 k-points, 147-point k-mesh for the optics, 85 bands, k·p interpolation between the k-points): 38 s on 4 vCPUs (AMD EPYC)."]}}